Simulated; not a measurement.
{"formula": "KSbF6", "space_group": "Ia-3", "property": "spin–orbit splittings at the band edges", "method": {"name": "r²SCAN with spin–orbit coupling", "program": "dft", "known_error": "In our tests on 11 semiconductors with no atom heavier than tellurium, r²SCAN's split-off energies were typically 5% under the measured ones (in Carrier and Wei, arXiv:cond-mat/0403409), while its gaps are usually too narrow, and its spin splittings have had only one test against measurement (Sakano et al., arXiv:1205.3005)."}, "notes": ["The bands, and so the gap, were made self-consistent with spin–orbit coupling, with no atom moved.", "The crystal has an inversion, which with time reversal keeps every level twofold, so no band's spins are split.", "The remaining notes are on the crystal's structure and ground state.", "The gap of a halide in r²SCAN is typically 25 to 35% too narrow, by our tests."], "values": {"r²SCAN_gap_without_the_coupling_eV": 6.31, "r²SCAN_gap_with_the_coupling_eV": 6.31, "valence_top_at": "H", "conduction_bottom_at": "Γ", "valence_spin_splitting_meV": 0, "valence_spin_splitting_coefficient_α_eV_Å": 0, "conduction_spin_splitting_meV": 0, "conduction_spin_splitting_coefficient_α_eV_Å": 0}, "structure": {"cell": {"a": 10.147}, "sites": [["K", "8a", 0, 0, 0], ["Sb", "8b", 0.25, 0.25, 0.25], ["F", "48e", 0.109, 0.1426, 0.3088]], "relaxed_in": "r²SCAN", "starting_structure": "a calculated one from the Materials Project"}, "ground_state": {"method": "r²SCAN", "program": "dft", "energy_above_hull_meV_per_atom": 0, "magnetic_order": "none"}, "notes_on_the_results": {"notes": ["Without the coupling, neither edge is a threefold level that lies clear of the other bands, so no split-off energy is given."]}, "run_times": {"this_property": ["r²SCAN+SOC single point with band energies (32 atoms, 3×3×3 k-mesh, with a search for the band edges over many further k-points): 19 s on 16 vCPUs (AMD EPYC)."]}}